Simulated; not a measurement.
{"formula": "Fr2GaF5", "space_group": "P4/mmm", "property": "refractive index and optical absorption", "method": {"name": "r²SCAN with spin–orbit coupling, by independent particles, with the shift that would give HSE06's gap without the coupling, and without excitons, local fields or phonons", "program": "dft", "known_error": "In our tests it missed 15 measured gaps of compounds of Tl, Pb or Bi by 0.4 eV on average, mostly too low, and eight refractive indices were 4% too high."}, "notes": ["Each transition is smeared by 0.1 eV, which limits how well an onset is placed.", "The onsets rest on HSE06's gap, which is too narrow in such halides, and leave out excitons, which lower a real edge and so take back part of that error. In our tests on five, that gap lay from 1.5 eV under the measured edge of absorption to 0.3 above it.", "The remaining notes are on the crystal's structure and ground state.", "Nearly all the compounds of Fr from which the hull is built are copies of like elements' compounds, so a missing competing phase is likelier than usual.", "The gap of a halide in r²SCAN is typically 25 to 35% too narrow, by our tests.", "With spin–orbit coupling a gap in r²SCAN is usually too narrow, so it needn't be nearer the real one than the gap without."], "values": {"refractive_index_at_long_wavelengths": 1.49, "electronic_permittivity": 2.21, "refractive_index_at_589_nm": 1.5, "refractive_index_at_589_nm_by_polarisation": {"across c": 1.49, "along c": 1.5}, "birefringence_at_long_wavelengths": 0.008, "birefringence_at_589_nm": 0.009, "abbe_number": 78, "onset_of_direct_absorption_at_1_per_μm_eV": 7.1, "onset_above_band_gap_eV": 0.05, "onset_of_direct_absorption_at_10_per_μm_eV": 8.89, "direct_absorption_at_589_nm_per_μm": 0, "efficiency_of_an_ideal_solar_cell_0.5_μm_thick_by_direct_absorption_percent": 0.0}, "structure": {"cell": {"a": 6.734, "c": 4.03}, "sites": [["Fr", "2e", 0, 0.5, 0.5], ["Ga", "1a", 0, 0, 0], ["F", "1b", 0, 0, 0.5], ["F", "4j", 0.1963, 0.1963, 0]], "relaxed_in": "r²SCAN", "starting_structure": "a guess, made by putting other elements into another crystal's structure, with its cell estimated from like compounds, by learned potentials and a fit to DFT's volumes"}, "ground_state": {"method": "r²SCAN", "program": "dft", "energy_above_hull_meV_per_atom": 0, "magnetic_order": "none"}, "notes_on_the_results": {"notes": ["Every transition is moved up by 1.08 eV, which without the coupling would make the least direct gap 7.37 eV, as in HSE06. The coupling narrows r²SCAN's least direct gap by 0.31 eV, to 5.97 eV, which the shift makes 7.06 eV. The band gap is taken as 7.06 eV too, since the change in r²SCAN's would leave the one in HSE06 at 7.12 eV, above that direct gap.", "The polarisations' onsets lie close together: their spread, from where one reaches 1 per μm to where all do, is 0.02 eV.", "Up to 14 eV, the mean ε₂, smoothed by 0.1 eV, has a peak of 2.9 at 12.9 eV.", "Without the coupling, by the same functional and shift, absorption would reach 1 per μm at 7.41 eV, which is 0.19 eV above its band gap of 7.22 eV; the index at 589 nm would be 1.49; the Abbe number would be 82.8; a film's efficiency would be 0.0%.", "HSE06's own gap with the coupling is 6.87 eV, where this spectrum takes 7.06."]}, "run_times": {"this_property": ["r²SCAN single point (8 atoms, 48 k-points): 5 s on 4 vCPUs (AMD EPYC).", "HSE06 single point with band energies (8 atoms, 45 k-points, bands at 6 k-points): 9 s on 16 vCPUs (AMD EPYC).", "r²SCAN+SOC single point with band energies (8 atoms, 48 k-points, with a search for the band edges over many further k-points): 34 s on 16 vCPUs (AMD EPYC).", "r²SCAN+SOC single point with independent-particle optics (8 atoms, 108 k-points, 13,500-point k-mesh for the optics, 76 empty bands): 27 min on 32 vCPUs (Intel Xeon).", "r²SCAN single point with independent-particle optics (8 atoms, 108 k-points, 13,500-point k-mesh for the optics, 38 empty bands): 2.4 min on 16 vCPUs (AMD EPYC).", "r²SCAN single point with independent-particle optics (8 atoms, 90 k-points, 38 empty bands, k·p interpolation between the k-points): 4.0 min on 4 vCPUs (Intel Xeon).", "Together these used 16 vCPU-hours."]}}